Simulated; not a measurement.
{"formula": "Ba2InGaO5", "space_group": "Imma", "property": "relaxed structure and formation energy", "method": {"name": "r²SCAN", "program": "dft", "known_error": "On oxides and halides in our tests, it missed measured formation enthalpies by 0.07 eV per atom and volumes by 1% on average. Its competing phases and elements may have used one too. Put on one zero, their energies agreed within 0.13 meV per atom in nine of ten, but about one magnetic run in fifty ended in another state."}, "notes": ["A learned potential took the relaxation's first steps, and DFT finished it. No distortion of lower symmetry was looked for, except any that an order of spins or orbitals brings, so the crystal may be unstable against one.", "The hull is built from a list of measured and predicted phases of these elements, in the same method. Most of those were relaxed by a learned potential and then loosely by DFT, which in a few left the potential's cell as it was.", "A label such as O1 counts that element's sites, in the structure's order.", "The formation energy is relative to bcc Ba, tetragonal In, α-Ga and O₂ molecules.", "The gap of an oxide of Zn, Cd, In or tetravalent Sn in r²SCAN is often half the real one."], "values": {"formation_energy_eV_per_atom": -2.473, "energy_above_hull_meV_per_atom": 0, "cohesive_energy_eV_per_atom": 5.09, "band_gap_eV": 2.11, "gap_is_direct": true, "least_direct_gap_eV": 2.11, "density_g_per_cm3": 6.33, "volume_Å3_per_atom": 15.72, "magnetic_order": "none", "dimensions_of_bonding": 3, "is_polar": false, "nearest_neighbours_Å": {"Ga–O": 1.82, "In–O": 2.14, "Ba–O": 2.63}, "neighbours": {"Ba": "9 O at 2.63 to 3.02 Å [1 more O at 3.56 Å]", "In": "6 O (4 at 2.14 and 2 at 2.31 Å) [InO₆ octahedron, angles 87 to 93°]", "Ga": "4 O (2 at 1.82 and 2 at 1.87 Å) [GaO₄ tetrahedron, angles 105 to 126°]", "O1": "2 Ga at 1.87 Å (180° apart) and 4 Ba at 2.97 Å", "O2": "2 In at 2.14 Å (171° apart) and 4 Ba (2 at 2.73 and 2 at 2.93 Å)", "O3": "1 Ga at 1.82 Å, 1 In at 2.31 Å (Ga–O–In 142°) and 3 Ba (1 at 2.63 and 2 at 3.02 Å)"}, "shortest_distances_of_other_pairs_Å": {"Ba–Ga": 3.38, "Ba–In": 3.5, "Ba–Ba": 3.7, "Ga–Ga": 3.74, "In–Ga": 3.9}, "lowest_mixture_of_other_formulas": [{"formula": "Ba4Ga2O7", "space_group": "P2_1/c", "share_of_atoms": 0.433, "formation_energy_eV_per_atom": -2.658, "structure_is_from": "the Materials Project"}, {"formula": "BaIn2O4", "space_group": "P2_1/m", "share_of_atoms": 0.389, "formation_energy_eV_per_atom": -2.17, "structure_is_from": "OQMD"}, {"formula": "Ba3Ga4O9", "space_group": "P-1", "share_of_atoms": 0.178, "formation_energy_eV_per_atom": -2.528, "structure_is_from": "the Materials Project"}], "energy_above_that_mixture_meV_per_atom": -27}, "structure": {"cell": {"a": 5.939, "b": 15.535, "c": 6.136}, "sites": [["Ba", "8h", 0, 0.1191, 0.5057], ["In", "4a", 0, 0, 0], ["Ga", "4e", 0, 0.25, 0.0651], ["O", "4c", 0.25, 0.25, 0.25], ["O", "8g", 0.25, 0.0113, 0.25], ["O", "8h", 0, 0.1459, 0.9296]], "relaxed_in": "r²SCAN", "before_relaxation": {"source": "a calculated one from the Materials Project", "space_group": "Ima2", "cell": {"a": 15.786, "b": 6.21, "c": 6.013}, "sites": [["Ba", "8c", 0.1188, 0.0063, 0], ["In", "4a", 0, 0, 0.4979], ["Ga", "4b", 0.25, 0.5652, 0.9933], ["O", "4b", 0.25, 0.7402, 0.7347], ["O", "8c", 0.0107, 0.7499, 0.7473], ["O", "8c", 0.1462, 0.0701, 0.4927]]}}, "notes_on_the_results": {"notes": ["The crystal's relaxation began in space group Ima2 with 18 atoms in the primitive cell, and ended within 0.03 Å of the higher symmetry of space group Imma.", "Through its 9 O, Ba shares faces with 3 Ba and 3 In, edges with 3 Ba, 1 In and 3 Ga, and corners with 8 Ba and 1 Ga. Through its 6 O, In shares faces with 6 Ba, edges with 2 Ba, and corners with 4 In (In–O–In 171°) and 2 Ga. Through its 4 O, Ga shares edges with 6 Ba, and corners with 2 Ba, 2 In and 2 Ga (Ga–O–Ga 180°).", "No other structure of this formula was found to lie lower.", "No moments survive from a start with parallel spins.", "The band gap is direct, at Γ. The valence bands are as high at the zone-boundary point k = (0, 1, 0), to within 0.01 eV. Here k is in the reciprocal axes of the conventional cell."]}, "run_times": {"relaxation_and_ground_state": ["r²SCAN single point (18 atoms, 32 k-points, spin-polarised): 25 s on 4 vCPUs (AMD EPYC).", "r²SCAN relaxation (18 atoms, 32 k-points, 6 steps): 20 s on 4 vCPUs (AMD EPYC).", "r²SCAN relaxation (18 atoms, 144 k-points, 2 steps): 8 s on 16 vCPUs (AMD EPYC).", "r²SCAN single point with band energies (18 atoms, 32 k-points, bands at 60 k-points): 14 s on 16 vCPUs (AMD EPYC).", "r²SCAN single point with band energies (18 atoms, 32 k-points, bands at 8 k-points): 12 s on 4 vCPUs (AMD EPYC).", "Together these used 9.7 vCPU-minutes."]}}